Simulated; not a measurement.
{"formula": "Cs3Ag3Bi2", "space_group": "R-3m", "property": "spin–orbit splittings at the band edges", "method": {"name": "r²SCAN with spin–orbit coupling", "program": "dft", "known_error": "In our tests on 11 semiconductors with no atom heavier than tellurium, r²SCAN's split-off energies were typically 5% under the measured ones (in Carrier and Wei, arXiv:cond-mat/0403409), while its gaps are usually too narrow, and its spin splittings have had only one test against measurement (Sakano et al., arXiv:1205.3005)."}, "notes": ["The bands, and so the gap, were made self-consistent with spin–orbit coupling, with no atom moved.", "The crystal has an inversion, which with time reversal keeps every level twofold, so no band's spins are split.", "Coordinates of k are in the reciprocal axes of the conventional cell.", "The remaining notes are on the crystal's structure and ground state.", "The gap in r²SCAN+rVV10 is typically 20 to 30% too narrow, by our tests.", "With spin–orbit coupling a gap in r²SCAN+rVV10 is usually too narrow, so it needn't be nearer the real one than the gap without."], "structure": {"cell": {"a": 6.66, "c": 23.322}, "sites": [["Cs", "3a", 0, 0, 0], ["Cs", "6c", 0, 0, 0.4159], ["Ag", "9d", 0.5, 0, 0.5], ["Bi", "6c", 0, 0, 0.2528]], "relaxed_in": "r²SCAN+rVV10", "starting_structure": "a calculated one, made by putting other elements into a structure from the Materials Project or the Crystallography Open Database and relaxing it with the learned potential PET-OMat"}, "values": {"r²SCAN_gap_without_the_coupling_eV": 1.36, "r²SCAN_gap_with_the_coupling_eV": 1.15, "valence_top_at": "near k = (0.2, 0.4, 0.99)", "conduction_bottom_at": "zone-boundary point k = (0, 0, 1.5)", "valence_spin_splitting_meV": 0, "valence_spin_splitting_coefficient_α_eV_Å": 0, "conduction_spin_splitting_meV": 0, "conduction_spin_splitting_coefficient_α_eV_Å": 0}, "ground_state": {"method": "r²SCAN+rVV10", "program": "dft", "energy_above_hull_meV_per_atom": 15, "magnetic_order": "none"}, "notes_on_the_results": {"notes": ["Without the coupling, neither edge is a threefold level that lies clear of the other bands, so no split-off energy is given."]}, "run_times": {"this_property": ["r²SCAN single point, 2 runs (8 atoms): 15 s (36 k-points) and 20 s (196 k-points) on 4 vCPUs (Intel Xeon).", "r²SCAN single point with band energies, 3 runs (8 atoms, 36 k-points): from 14 s (bands at 18 k-points) to 26 s (bands at 40 k-points) on 4 vCPUs (Intel Xeon), summing to 54 s.", "r²SCAN+SOC single point with band energies (8 atoms, 36 k-points, with a search for the band edges over many further k-points): 9 s on 16 vCPUs (Intel Xeon).", "Together these used 8.3 vCPU-minutes."]}}